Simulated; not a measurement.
{"reaction": "[SnF₄(OH)₂]²⁻ + 2 H⁺ + 2 e⁻ ⇌ [SnF₄]²⁻ + 2 H₂O", "what": "Reduction of Sn(IV) with 4 × fluoride, at a net charge of −2, to Sn(II), with a proton for each electron", "ligand": {"name": "fluoride", "as_a_neutral_molecule": "HF", "SMILES_without_its_movable_protons,_and_with_its_donors_numbered": "[F-:1]"}, "about": "An equilibrium in water at 25 °C and infinite dilution, of the sort that decides what wet etches, cleans and polishes dissolve and keep in solution. A complex here has one central atom, and is given in its lowest form found, with whatever number of bound waters that has. Ions and ligands are crossed to fill series, so many of these species would really precipitate, polymerise or react further, or form too slowly to be seen, and none of that is considered.", "series": ["Reduction of M(IV) with 4 × fluoride, at a net charge of −2, to M(II), with a proton for each electron", "Reduction of Sn(IV) with 4 × L, at a net charge of −2, to Sn(II), with a proton for each electron", "Reduction of Sn(IV) with n × fluoride, at a net charge of −2, to Sn(II), with a proton for each electron", "Reduction of Sn(IV) with 4 × fluoride, at a net charge of q, to Sn(II), with a proton for each electron"], "method": {"solvent": "There are two models of the water, both inside a continuum. The fuller one gives each solute 12 explicit outer waters, beyond any that are bound to its centre. The other has no outer waters. The continuum has no hydrogen bonds, and hydrates small or highly charged ions too weakly, so without outer waters a reaction that neutralises charge is often too favourable by many powers of ten.", "structures": "The learned potential OrbMol-v2, with a cheap continuum and corrections from DFT, searched the number of bound waters, the donors, the protons' places, the shape and the conformation. The lowest forms were then relaxed in B3LYP-D4 by PySCF, in C-PCM water with SMD's radii, with def2-SVP on H to F, def2-TZVP on heavier atoms (less the main groups' f functions), and diffuse functions on N, chalcogens and halogens. They were ranked by their free energy in ωB97M-V, the main method, less 8 kJ/mol for each bound water, which is our estimate of its gain from outer waters. The lowest was given outer waters, as were any close second and any likely form with one or two more bound waters, which may last only among outer ones. The lowest of those was then taken, by that method and the potential's vibrations, or by DFT's own where those were in doubt. It's used in every method. The model with no outer waters uses the form from which that cluster was begun, which needn't be its own lowest. Except under its clusters, a species is described below as it is with no outer waters.", "outer_waters": "The learned potential searched about 250 arrangements of the outer waters on that form, and B3LYP-D4 relaxed the whole of the likeliest cluster in which the solute keeps its protons and ligands. Its vibrations are from one-sided differences of DFT's forces, less the potential's estimate of their anharmonic error. A solute X has the chemical potential of X(H₂O)₁₂, less that of (H₂O)₁₂ at a twelfth of the liquid's concentration. One minimum so stands for the liquid's many arrangements. Bound waters may come off as it relaxes, which leaves more than 12 outer ones, and those further ones are subtracted at water's own chemical potential. The solute's conformation isn't searched again among the waters, so it may keep an inner hydrogen bond that they would really open. A free ligand, or an ion with only water's ligands, usually has the mean of two or three independent searches. Any CCSD(T) value with outer waters is ωB97M-V's, plus what CCSD(T) changes in the reaction without them, in which each proton is for this counted as H₃O⁺ less H₂O. There is none if a species has another form among the waters.", "free_energies": "All methods share the terms for nuclear motion: a rigid rotor with B3LYP-D4's unscaled harmonic vibrations, from differences of its forces, with Grimme's free-rotor entropy for modes under about 100 cm⁻¹. Small imaginary wavenumbers, which waters' nearly free turns often give, count as real. The terms include the spin's multiplicity and the symmetry number, which for a complex and its clusters is that of its donors on the nearest ideal polyhedron, halved if it's chiral and its ligand isn't. A linear complex has the whole molecule's, if that is larger. Other forms, conformers and orbital degeneracy aren't counted. Solutes are at 1 mol/L, and water is the pure liquid.", "energies": "Final energies are single points by PySCF, in the def2-TZVPD basis with density fitting, in SMD's continuum of water at 25 °C, with SMD18's radii for Br and I and at least 2 Å for each metal. Elements past Kr have def2's scalar-relativistic core potentials, and there is no other relativity, no spin–orbit coupling and no counterpoise correction. The second continuum is C-PCM, with 1.2 times the van der Waals radii (1.32 Å for H, and at least 2.4 Å for metals) and no surface tensions. The values in a vacuum are on the same structures. There most ions with two or more negative charges don't bind their last electrons, which only the basis holds in. CCSD(T) is a composite estimate of its basis limit in a vacuum, with ωB97M-V's solvation energy added: Hartree–Fock in quadruple zeta, MP2's correlation extrapolated from triple and quadruple zeta (both by PySCF), and Psi4's DLPNO-CCSD(T) less its local MP2 in triple zeta, with its normal cut-offs, but for a tight one on pairs and looser ones on triples. The bases are jun-cc-pV(n+d)Z for H, B to F and Al to Cl, cc-pwCVnZ for the d block, and aug-cc-pwCVnZ less its highest diffuse shell for the heavier p block, with core potentials from Cu on. The d block's outer cores and the heavier p block's d shells are correlated, and other cores are frozen. On 14 small reactions of ours, the local approximation was 0.014 eV (0.6% of their mean size) from canonical CCSD(T) on average, and at most 0.04 eV (3%), and bound every complex a little too weakly.", "water": "With outer waters, a water molecule's chemical potential is the step from (H₂O)₁₂ to (H₂O)₁₃, by the means of about 16 searches of each. Without them, it's that of one molecule in the continuum, at 55.34 mol/L.", "electrons": "The electron is at the standard hydrogen electrode, with H₂ gas at 1 bar calculated in the same method.", "properties": "Charges, spins and Wiberg's bond orders are of ωB97M-V's orbitals in SMD, in intrinsic atomic orbitals that are built on the free atoms' Hartree–Fock orbitals. The frontier levels are that calculation's too, where the lowest empty one is often a diffuse state, and the dipole is about the centre of mass.", "tests": "Of 464 species that were searched again with twice the starts, 13 came out over 14 kJ/mol lower with outer waters, which is 2.5 powers of ten in a constant, and 13 as much higher. The largest fall was 25 kJ/mol. Of 925 searches of outer waters on ions that had several, 1 ended over 25 kJ/mol above their middle one, or the lower of two. Such a stray is left out, but wouldn't be noticed in a complex with a ligand, which nearly always has only one. In 189 reactions with no outer waters, ωB97M-V/def2-QZVPPD was 2.9 kJ/mol from the main method on average (4.2% of their free energies' mean size). In 189 reactions with no outer waters, ωB97M-V by Psi4 was 0.9 kJ/mol from the main method on average (1.3% of their free energies' mean size).", "runs": "The runs below include those on rival forms, whose warnings needn't apply to the forms that are used."}, "results": [{"model": "with 12 outer waters", "equation": "[SnF₄(OH)₂]²⁻ + 2 H⁺ + 2 e⁻ ⇌ [SnF₄]²⁻ + 2 H₂O", "known_error": "Against 76 potentials that were measured, or follow from measured constants, ωB97M-V's values with 12 outer waters were 0.20 V off on average (34% of their mean size), with a mean error of +0.12. The other methods' average misses were: PBE0-D3(BJ) 0.19, r²SCAN-D4 0.31, CCSD(T) 0.08 (on 12). Between like-charged cases that differ only in the ion or the ligand, the 104 changes were off by 35% of their measured mean size, and 96% of the 83 of 0.2 V or more had the right sign. Within one oxidation state, the 46 changes were off by 14% of their measured mean size, and 100% of the 35 of 0.2 V or more had the right sign. The check of ωB97M-V, whose marks were 0.3 V, 50% and 85%, was passed. For the 2 with this case's charges, the mean error was −0.12. For the 4 with this ion, the mean error was −0.08. Too few have this ligand to give an error for those.", "scatter": "Independent searches of one solute's outer waters scatter by about 6 kJ/mol, which here is a standard deviation of about 0.04 in the value.", "standard potential against the hydrogen electrode, in V": {"ωB97M-V": 0.06, "PBE0-D3(BJ)": 0.13, "r²SCAN-D4": -0.01, "CCSD(T)": -0.04}, "agreement": "The 4 methods differ in sign, and span 0.17. They share the structures and the model of the water, whose errors aren't in that spread."}, {"model": "with no outer waters", "equation": "[SnF₄(OH)₂]²⁻ + 2 H⁺ + 2 e⁻ ⇌ [SnF₄]²⁻ + 2 H₂O", "known_error": "Against 76 potentials that were measured, or follow from measured constants, ωB97M-V's values with no outer waters were 0.47 V off on average (83% of their mean size), with a mean error of +0.43. The other methods' average misses were: PBE0-D3(BJ) 0.36, r²SCAN-D4 0.27, LC-ωPBE-D3(BJ) 0.44, CCSD(T) 0.29 (on 12). Between like-charged cases that differ only in the ion or the ligand, the 104 changes were off by 29% of their measured mean size, and 99% of the 83 of 0.2 V or more had the right sign. Within one oxidation state, the 46 changes were off by 18% of their measured mean size, and 100% of the 35 of 0.2 V or more had the right sign. The check of ωB97M-V, whose marks were 0.3 V, 50% and 85%, was missed. For the 2 with this case's charges, the mean error was −0.19. For the 4 with this ion, the mean error was +0.70. Too few have this ligand to give an error for those.", "standard potential against the hydrogen electrode, in V": {"ωB97M-V": -0.07, "PBE0-D3(BJ)": -0.01, "r²SCAN-D4": -0.18, "LC-ωPBE-D3(BJ)": -0.15, "CCSD(T)": -0.17}, "agreement": "The 5 methods agree in sign, and span 0.17. They share the structures and the model of the water, whose errors aren't in that spread.", "in_another_continuum": {"ωB97M-V in C-PCM": -0.05}}], "change_per_unit_of_pH_V": -0.059, "free_energy's_parts_kJ_per_mol, with H₂ as the reductant": {"ωB97M-V energy in a vacuum": 95.6, "ωB97M-V SMD solvation": -75.2, "B3LYP-D4 nuclear motion, with spin and symmetry": -7.2, "total with no outer waters": 13.2, "ωB97M-V change to the model with outer waters": -24.1, "total with 12 outer waters": -10.9}, "species": [{"species": "[SnF₄(OH)₂]²⁻", "spin": "singlet", "coordination_number": 6, "shape": "octahedral", "opposite_each_other": ["F and F", "F and OH", "F and OH"], "bonds_to_the_centre": [{"donor": "F", "B3LYP-D4_lengths_Å": [2.032, 2.033, 2.034, 2.039], "ωB97M-V_bond_orders": [0.44, 0.43, 0.43, 0.42]}, {"donor": "OH", "B3LYP-D4_lengths_Å": [2.041, 2.046], "ωB97M-V_bond_orders": [0.56, 0.56]}], "ωB97M-V_charges_e": {"Sn": 2.06, "F, on average": -0.71, "OH, on average": -0.61}, "most_positive_proton": {"on": "O", "ωB97M-V_charge_e": 0.384, "B3LYP-D4_bond_length_Å": 0.969}, "ωB97M-V_levels_eV": {"highest filled": -10.631, "lowest empty": 0.562}, "ωB97M-V_dipole_D": 2.4, "ωB97M-V_SMD_solvation_energy_kJ_per_mol": -864.5, "CCSD_T1_diagnostic": 0.015, "B3LYP-D4_zero_point_energy_kJ_per_mol": 84.4, "symmetry_number": 2, "searched": {"relaxations by the learned potential": 352, "constitutions ranked by DFT": 4, "forms that DFT began to relax": 9}, "B3LYP-D4_harmonic_wavenumbers_cm⁻¹": "118 132 142 147 187 195 206 212 227 228 230 414 420 474 489 518 535 817 820 3796 3798", "B3LYP-D4_atoms_Å": "Sn 0.000 0.000 0.000; F 1.492 1.210 -0.664; F -0.665 -0.192 -1.912; F -1.609 -1.078 0.637; F -1.177 1.653 0.110; O 0.670 0.271 1.909; O 1.141 -1.680 -0.250; H 0.062 -0.152 2.534; H 1.018 -2.026 -1.148", "its_clusters_with_outer_waters": [{"hydrogen_bonds_given_to_the_outer_waters": 2, "hydrogen_bonds_taken_from_them": 9, "ωB97M-V_charge_on_them_e": -0.45, "B3LYP-D4_bonds_to_the_centre_Å": {"F": [2.027, 2.034, 2.048, 2.061], "OH": [2.023, 2.027]}, "ωB97M-V_chemical_potential_less_that_with_no_outer_waters_kJ_per_mol": -20.8}], "the_first_cluster's_B3LYP-D4_atoms_Å": "Sn 0.000 0.000 0.000; F 1.694 0.804 -0.825; F -0.844 0.081 -1.879; F -1.816 -0.555 0.728; F -0.659 1.913 0.120; O 0.899 0.061 1.816; O 0.587 -1.897 -0.389; H 0.335 -0.269 2.561; H 0.212 -2.241 -1.223; O -2.577 0.766 3.010; H -2.057 1.600 2.941; H -2.417 0.321 2.150; O 5.292 2.129 0.461; H 5.562 2.104 1.391; H 4.944 1.219 0.272; O -1.020 3.067 2.523; H -0.983 2.754 1.592; H -0.081 2.963 2.800; O 2.704 3.178 0.238; H 3.648 2.910 0.325; H 2.283 2.401 -0.183; O -0.755 -3.424 3.180; H -0.650 -4.086 3.880; H 0.066 -3.501 2.624; O 1.437 -3.507 1.575; H 1.094 -2.974 0.808; H 2.121 -2.916 1.954; O -0.503 -0.803 4.013; H -0.674 -1.744 3.772; H -1.328 -0.312 3.794; O 4.133 -0.273 -0.155; H 3.900 -0.699 0.702; H 3.273 0.073 -0.476; O -0.653 -2.385 -2.980; H -1.501 -2.848 -2.904; H -0.855 -1.453 -2.752; O 1.721 2.470 2.783; H 2.089 2.865 1.961; H 1.452 1.567 2.476; O 3.130 -1.335 2.207; H 3.520 -1.065 3.052; H 2.308 -0.775 2.096; O -1.997 2.267 -2.997; H -1.580 1.476 -2.593; H -2.254 1.979 -3.886"}, {"species": "[SnF₄]²⁻", "spin": "singlet", "coordination_number": 4, "shape": "seesaw", "bonds_to_the_centre": [{"donor": "F", "B3LYP-D4_lengths_Å": [2.103, 2.103, 2.259, 2.259], "ωB97M-V_bond_orders": [0.44, 0.44, 0.33, 0.33]}], "ωB97M-V_charges_e": {"Sn": 1.09, "F, on average": -0.77}, "ωB97M-V_levels_eV": {"highest filled": -8.218, "lowest empty": 1.286}, "ωB97M-V_dipole_D": 6.13, "ωB97M-V_SMD_solvation_energy_kJ_per_mol": -878.1, "CCSD_T1_diagnostic": 0.0182, "B3LYP-D4_zero_point_energy_kJ_per_mol": 12.1, "symmetry_number": 2, "searched": {"relaxations by the learned potential": 352, "constitutions ranked by DFT": 7, "forms that DFT began to relax": 11}, "B3LYP-D4_harmonic_wavenumbers_cm⁻¹": "101 110 177 184 202 214 273 367 394", "B3LYP-D4_atoms_Å": "Sn 0.000 0.000 0.000; F -0.246 2.089 -0.038; F -1.866 0.048 1.272; F 1.470 0.397 -1.669; F -1.370 -0.232 -1.578", "its_clusters_with_outer_waters": [{"hydrogen_bonds_given_to_the_outer_waters": 0, "hydrogen_bonds_taken_from_them": 7, "ωB97M-V_charge_on_them_e": -0.53, "B3LYP-D4_bonds_to_the_centre_Å": {"F": [2.082, 2.101, 2.235, 2.424]}, "ωB97M-V_chemical_potential_less_that_with_no_outer_waters_kJ_per_mol": -63.0}], "the_first_cluster's_B3LYP-D4_atoms_Å": "Sn 0.000 0.000 0.000; F 0.350 1.900 0.825; F -2.058 0.123 1.276; F 1.467 0.620 -1.569; F -1.339 0.857 -1.345; O -3.033 2.587 -2.302; H -2.370 1.969 -1.902; H -3.698 1.960 -2.659; O -1.852 -0.375 -4.358; H -1.058 0.205 -4.224; H -1.942 -0.459 -5.319; O 0.374 1.196 -3.974; H 0.768 0.927 -3.111; H 0.036 2.106 -3.799; O -3.990 -0.703 -0.378; H -3.278 -0.368 0.223; H -4.805 -0.649 0.142; O -0.123 4.117 -0.589; H -1.075 4.294 -0.413; H 0.060 3.296 -0.074; O 2.543 3.075 -1.667; H 2.155 2.170 -1.612; H 1.799 3.660 -1.451; O -0.666 3.707 -3.325; H -0.360 3.847 -2.399; H -1.591 3.408 -3.199; O -2.857 2.513 1.998; H -2.562 1.603 1.729; H -3.731 2.388 2.396; O -4.789 6.214 0.206; H -4.129 5.487 0.081; H -5.646 5.799 0.029; O -2.899 4.250 -0.122; H -2.917 3.622 0.644; H -3.099 3.688 -0.908; O -4.281 0.174 -3.044; H -4.162 -0.145 -2.121; H -3.434 -0.040 -3.498; O -1.900 -1.629 3.253; H -1.957 -0.983 2.505; H -1.503 -2.420 2.861"}], "run_times": ["a search by a learned potential (OrbMol-v2, with a cheap continuum), with single points by B3LYP-D4 in C-PCM water in PySCF, 3 runs (3 to 11 atoms): 18 to 64 s each on 8 vCPUs (AMD EPYC).", "relaxation of the likeliest forms by B3LYP-D4 in C-PCM water, in PySCF, 4 runs (3 to 9 atoms): 17 to 208 s each on 4 vCPUs (AMD EPYC, Intel Xeon).", "a search by a learned potential (OrbMol-v2, with a cheap continuum), with single points and forces by B3LYP-D4 in C-PCM water in PySCF, 2 runs (9 to 11 atoms): 57 to 102 s each on 8 vCPUs (AMD EPYC, Intel Xeon).", "vibrations by B3LYP-D4 in C-PCM water, in PySCF, 4 runs (2 to 9 atoms): 5 to 172 s each on 4 vCPUs (AMD EPYC).", "def2-TZVPD single points in PySCF, in four functionals in SMD water, and in ωB97M-V also in C-PCM and a vacuum, 8 runs (2 to 9 atoms): 5 to 235 s each on 4 vCPUs (AMD EPYC, Intel Xeon).", "a search of outer waters by a learned potential (OrbMol-v2, with a cheap continuum), 2 runs (41 to 45 atoms): 372 to 722 s each on 32 vCPUs (AMD EPYC, Intel Xeon).", "relaxation with outer waters by B3LYP-D4 in C-PCM water, in PySCF, 2 runs (41 to 45 atoms): 631 to 704 s each on 16 vCPUs (AMD EPYC, Intel Xeon).", "vibrations with outer waters by B3LYP-D4 in C-PCM water, in PySCF, 3 runs (41 to 45 atoms): 974 to 1,517 s each on 32 vCPUs (AMD EPYC).", "def2-TZVPD single points in PySCF, in three functionals in SMD water, 2 runs (41 to 45 atoms): 822 to 873 s each on 16 vCPUs (AMD EPYC, Intel Xeon).", "a search for forms with more bound waters by a learned potential (OrbMol-v2, with a cheap continuum), with single points by B3LYP-D4 in C-PCM water in PySCF (8 atoms): 22 s on 8 vCPUs (AMD EPYC).", "relaxation by B3LYP-D4 in C-PCM water, in PySCF (2 atoms): 17 s on 4 vCPUs (AMD EPYC)."]}